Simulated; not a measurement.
{"fragment": "Ir(CO)3", "formula": "IrC3O3", "face": "Ir(111)", "about": "Part of a network of reactions for the thermal atomic layer deposition of Ir on itself. The slab was cut from the crystal at rev-vdW-DF2's lattice (a = 3.859 Å), and is 11.1 Å thick, with its lowest 67% of atoms held. In rev-vdW-DF2's tests of this slab with Cl, CO and an adatom, a finer k-mesh than the energies' moved an energy of adsorption by up to 0.02 eV (1.0%), a wider cell (where the site was the same) by 0.05 eV (2.3%), and more held layers by 0.06 eV (2.9%), where the percentages are of those energies' mean size.", "method": "Plane-wave PAW DFT. rev-vdW-DF2 made the structures and vibrations, from starts that learned potentials proposed, and r²SCAN+rVV10, optB88-vdW and RPBE are single points on those structures. optB88-vdW is close kin to rev-vdW-DF2, so their agreement shows little, and RPBE has no dispersion, so it binds large fragments too weakly. A star marks what is adsorbed. Each fragment is alone in its cell on a clean face, where a film that grows is crowded and rough. Energies are electronic, with no zero-point energy unless they say so. The slab is Ir96, with its lowest 64 atoms held, in a cell of 1.03 nm² by 30 Å, with a dipole correction. Its k-mesh is 2×2 shifted for structures and 3×3 shifted for energies, which are extrapolated from a Gaussian smearing of 0.2 eV. Each energy had a search for lower electronic states. rev-vdW-DF2's also tested for a magnet, and the other methods have spin only where it found one. Free molecules and solids were relaxed in rev-vdW-DF2 too, in cells and meshes of their own, and each method has one cutoff for them and the slab. Atoms count as bonded within 1.22 times the sum of their covalent radii plus 0.1 Å, and hollows of different stacking aren't told apart. Wavenumbers are with the slab held still, so by the reduced mass the stretch of a bond to one of its atoms is too low, by up to about half where that atom is much the lighter.", "search": "The learned potential PET-MAD relaxed 112 starts, which were made by docking it at random sites. It then tried 96 changes to the lowest. Another learned potential relaxed 144 more starts. DFT relaxed 5 of the proposed structures.", "known_errors": ["Against 9 binding energies of H, O and small molecules on Ru, Rh and Ir, derived from measurements, the mean absolute error was 0.33 eV (29% of the mean size) in rev-vdW-DF2, 0.49 (43%) in r²SCAN+rVV10, 0.33 (29%) in optB88-vdW and 0.29 (25%) in RPBE. In rev-vdW-DF2, all of them were too strong. RPBE's error is mostly that of NH₃ and two alkanes, which it binds too weakly or not at all. In rev-vdW-DF2, 7 differences between them of over 0.2 eV (0.61 on average) were 25% off, and 100% had the right sign. So rev-vdW-DF2 missed our pass mark (0.2 eV and 25%, with differences under 50% off and 85% right in sign). Trends between faces are barely tested. No measured case had a halogen, a precursor or a large ligand, or was on Mo or a compound.", "In all 26 whole reactions that were checked against tabulated enthalpies (of metal halides, carbonyls and RuO₄), all four methods put the way from the gaseous precursor to the film too far uphill, by a mean 1.6 to 1.9 eV a molecule (47% to 57% of the mean size). Their spread doesn't show this error, and how it's shared among the steps is unknown.", "A random 75 early fragments were searched again, about three times as hard and from another seed. In rev-vdW-DF2 that found a state over 0.1 eV lower (3% of a mean formation energy) in 6 of them, by at most 0.8 eV. The larger ones among them had had about 50 to 65 starts on PET-MAD, where later ones have 112."], "first_starts_that_became_something_else_on_PET-MAD": {"Ir(CO)2* + CO*": 6}, "formation_energy_eV": {"reaction": "Ir(solid) + 3 CH4(g) + 3 H2O(g) → Ir(CO)3* + 9 H2(g)", "rev-vdW-DF2": 3.76, "r²SCAN+rVV10": 4.23, "optB88-vdW": 3.45, "RPBE": 4.57, "range": "1.12 eV, 28% of their mean size (0.78 eV without RPBE)", "signs": "agree"}, "in_rev-vdW-DF2": {"bonded": "Ir to 3 Ir; C to 1 Ir", "bonds_to_the_slab_Å": {"Ir1–Ir(s)": [2.61, 2.62, 2.89], "C4–Ir(s)": [1.99]}, "own_bonds_Å": {"Ir1–C2": 1.89, "C2–O3": 1.15, "Ir1–C4": 2.1, "C4–O5": 1.18, "Ir1–C6": 1.89, "C6–O7": 1.15}, "bader_charge_e": 0.02, "bader_charges_e": {"Ir1": 0.44, "C2": 0.98, "O3": -1.08, "C4": 0.86, "O5": -1.07, "C6": 0.98, "O7": -1.08}, "work_function_eV": {"clean": 5.75, "with_it": 5.92}, "d_band_centre_of_the_bonded_atoms_when_clean_eV": -2.13, "largest_move_of_a_slab_atom_Å": 0.21, "wavenumbers_cm-1": "33 42 44 64 66 77 81 137 230 368 398 412 412 465 476 481 500 524 1818 1997 2043", "poses_and_their_eV_above_it_on_the_structures_mesh": [["Ir to 3 Ir; C to 1 Ir", 0.0], ["Ir to 3 Ir; C to 1 Ir (×2)", 0.03], ["Ir to 4 Ir; C to 1 Ir (×2)", 0.07], ["Ir to 3 Ir; C to 1 Ir", 0.21], ["Ir to 3 Ir", 0.27]], "structure_Å": "Ir1 0.00 0.00 2.17; C2 -0.47 1.36 3.40; O3 -0.73 2.22 4.12; C4 -1.81 -1.05 2.21; O5 -2.45 -1.43 3.12; C6 0.94 -1.08 3.41; O7 1.55 -1.73 4.14; Ir(s) 0.97 -1.11 0.02; Ir(s) -0.49 1.39 0.01; Ir(s) -1.84 -1.06 0.21"}, "run_times": ["a search for a fragment's poses with the learned potential PET-MAD (103 atoms): 1,119 s on 16 vCPUs (AMD EPYC).", "relaxations with a learned potential, and not DFT (103 atoms): 32 s on one shared H100.", "rev-vdW-DF2 relaxation of a slab, 6 runs (96 to 103 atoms): 58 to 484 s each on 16 vCPUs (AMD EPYC).", "rev-vdW-DF2 single point on a slab, with a search for lower electronic states, 4 runs (96 to 103 atoms): 37 to 824 s each on 16 vCPUs (AMD EPYC).", "r²SCAN+rVV10 single point on a slab, with a search for lower electronic states, 2 runs (96 to 103 atoms): 267 to 276 s each on 16 vCPUs (AMD EPYC).", "optB88-vdW single point on a slab, with a search for lower electronic states, 2 runs (96 to 103 atoms): 70 to 84 s each on 16 vCPUs (AMD EPYC).", "RPBE single point on a slab, with a search for lower electronic states, 2 runs (96 to 103 atoms): 52 to 81 s each on 16 vCPUs (AMD EPYC).", "rev-vdW-DF2 force constants of an adsorbate by finite differences in the DFT code, 2 runs (103 atoms): 518 to 785 s each on 16 vCPUs (AMD EPYC)."]}